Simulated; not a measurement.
{"formula": "PtCu7Zn4", "space_group": "P-1", "property": "relaxed structure and formation energy", "method": {"name": "r²SCAN", "program": "dft", "known_error": "On alloys and other crystals with few anions or none in our tests, it missed measured formation enthalpies by 0.05 eV per atom and volumes by 1.5% on average. Its competing phases and elements may have used any of our builds. Put on one zero, their energies agreed within 0.13 meV per atom in nine of ten, but about one magnetic run in fifty ended in another state."}, "notes": ["A learned potential took the relaxation's first steps, and DFT finished it. No distortion of lower symmetry was looked for, except any that an order of spins or orbitals brings, so the crystal may be unstable against one.", "The values with spin–orbit coupling rest on a further run, with no atom moved. All the others leave it out.", "The hull is built from a list of measured and predicted phases of these elements, in the same method. Most of those were relaxed by a learned potential and then loosely by DFT, which in a few left the potential's cell as it was.", "In our tests the cohesive energies of 22 transition metals missed by 0.4 eV per atom on average, and a compound carries its elements' errors in proportion.", "The states at the Fermi level are averaged over about 0.1 eV.", "A label such as Cu1 counts that element's sites, in the structure's order.", "The formation energy is relative to fcc Pt, fcc Cu and hcp Zn.", "Our list of phases has no other structure of this formula, so none was compared."], "values": {"formation_energy_eV_per_atom": -0.132, "energy_above_hull_meV_per_atom": 52, "cohesive_energy_eV_per_atom": 3.37, "band_gap_eV": 0.0, "states_at_fermi_level_per_eV_per_atom": 0.3, "unenhanced_sommerfeld_coefficient_mJ_per_K2_per_mol_of_atoms": 0.71, "density_g_per_cm3": 9.99, "volume_Å3_per_atom": 12.49, "magnetic_order": "none", "formation_energy_with_spin_orbit_eV_per_atom": -0.129, "band_gap_with_spin_orbit_eV": 0.0, "states_at_fermi_level_with_spin_orbit_per_eV_per_atom": 0.31, "dimensions_of_bonding": 3, "is_polar": false, "nearest_neighbours_Å": {"Cu–Cu": 2.54, "Cu–Zn": 2.54, "Pt–Zn": 2.58}, "neighbours": {"Pt": "2 Zn at 2.58 Å and 10 Cu (4 at 2.61, 2 at 2.62 and 4 at 2.63 Å) [cuboctahedron]", "Cu1": "4 Zn (2 at 2.58 and 2 at 2.59 Å), 6 Cu (2 at 2.59, 2 at 2.61 and 2 at 2.62 Å) and 2 Pt at 2.61 Å [cuboctahedron]", "Cu2 and Cu3": "6 Zn at 2.57 to 2.64 Å, 5 Cu at 2.54 to 2.63 Å and 1 Pt at 2.63 Å [cuboctahedron]", "Cu4": "3 Zn (1 at 2.54, 1 at 2.58 and 1 at 2.62 Å), 7 Cu at 2.57 to 2.65 Å and 2 Pt at 2.61 and 2.62 Å [cuboctahedron]", "Zn1": "9 Cu at 2.54 to 2.64 Å and 3 Zn (1 at 2.62, 1 at 2.63 and 1 at 2.65 Å) [cuboctahedron]", "Zn2": "8 Cu at 2.57 to 2.62 Å, 1 Pt at 2.58 Å and 3 Zn (1 at 2.61, 1 at 2.62 and 1 at 2.63 Å) [cuboctahedron]"}, "lowest_mixture_of_other_formulas": [{"formula": "Cu3Zn", "space_group": "Pm-3m", "share_of_atoms": 0.667, "formation_energy_eV_per_atom": -0.076, "structure_is_by_analogy": true}, {"formula": "PtCuZn2", "space_group": "I4/mmm", "share_of_atoms": 0.333, "formation_energy_eV_per_atom": -0.401, "structure_is_from": "Alexandria"}], "energy_above_that_mixture_meV_per_atom": 52}, "structure": {"cell": {"a": 4.515, "b": 5.217, "c": 6.887, "alpha": 101.2, "beta": 109.27, "gamma": 89.85}, "sites": [["Pt", "1a", 0, 0, 0], ["Cu", "1c", 0, 0.5, 0], ["Cu", "2i", 0.1713, 0.9138, 0.6641], ["Cu", "2i", 0.3346, 0.3377, 0.3375], ["Cu", "2i", 0.4986, 0.254, 0.0016], ["Zn", "2i", 0.1724, 0.4217, 0.6726], ["Zn", "2i", 0.3294, 0.8358, 0.3319]], "relaxed_in": "r²SCAN", "before_relaxation": {"source": "a calculated one from the Alexandria database", "space_group": "P-1", "cell": {"a": 4.61, "b": 5.248, "c": 6.975, "alpha": 100.7, "beta": 108.96, "gamma": 90.07}, "sites": [["Pt", "1a", 0, 0, 0], ["Cu", "1c", 0, 0.5, 0], ["Cu", "2i", 0.1711, 0.914, 0.6652], ["Cu", "2i", 0.3342, 0.337, 0.3363], ["Cu", "2i", 0.4991, 0.2533, 0.0021], ["Zn", "2i", 0.1729, 0.4219, 0.6735], ["Zn", "2i", 0.3301, 0.8358, 0.3311]]}}, "notes_on_the_results": {"notes": ["No lower state came from starting with parallel spins."]}, "run_times": {"relaxation_and_ground_state": ["The learned potential PET-MAD, first guess at the structure, which DFT may not use (12 atoms): 8 s on 4 vCPUs (Intel Xeon).", "r²SCAN single point (12 atoms, 72 k-points, spin-polarised): 32 s on 4 vCPUs (Intel Xeon).", "r²SCAN single point, 4 runs (12 atoms): from 8 s (240 k-points, light settings) to 17 s (240 k-points, spin-polarised, light settings) on 16 vCPUs, summing to 50 s.", "r²SCAN relaxation, 2 runs (12 atoms): 49 s (630 k-points, 5 steps) and 53 s (280 k-points, 7 steps) on 16 vCPUs (Intel Xeon).", "r²SCAN single point with band energies (12 atoms, 320 k-points, bands at 805 k-points): 73 s on 16 vCPUs (Intel Xeon).", "r²SCAN single point with density of states (12 atoms, 144 k-points, 1,152-point k-mesh for the density of states): 12 s on 16 vCPUs (AMD EPYC).", "r²SCAN+SOC single point with density of states (12 atoms, 144 k-points, 1,152-point k-mesh for the density of states): 68 s on 16 vCPUs (AMD EPYC).", "Together these used 84 vCPU-minutes."]}}